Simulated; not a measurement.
{"formula": "HfPd4Au5", "space_group": "P-1", "property": "relaxed structure and formation energy", "method": {"name": "r²SCAN", "program": "our DFT code", "known_error": "On alloys and other crystals with few anions or none in our tests, it missed measured formation enthalpies by 0.05 eV per atom and volumes by 1.5% on average. Its competing phases and elements may have used any of our builds. Put on one zero, their energies agreed within 0.13 meV per atom in nine of ten, but about one magnetic run in fifty ended in another state."}, "notes": ["A learned potential took the relaxation's first steps, and DFT finished it. No distortion of lower symmetry was looked for, except any that an order of spins or orbitals brings, so the crystal may be unstable against one.", "The values with spin–orbit coupling rest on a further run, with no atom moved. All the others leave it out. In our tests on six compounds, our DFT code and VASP differed by 0.01 eV per atom on average in the coupling's effect on the formation energy.", "The hull is built from a list of measured and predicted phases of these elements, in the same method. Most of those were relaxed by a learned potential and then loosely by DFT, which in a few left the potential's cell as it was.", "In our tests the cohesive energies of 22 transition metals missed by 0.4 eV per atom on average, and a compound carries its elements' errors in proportion.", "The states at the Fermi level are averaged over about 0.1 eV.", "A label such as Pd1 counts that element's sites, in the structure's order.", "The formation energy is relative to hcp Hf, fcc Pd (ferromagnetic in r²SCAN, unlike the real metal; the moments lower that metal by about 10 meV per Pd atom) and fcc Au.", "Our list of phases has no other structure of this formula, so none was compared."], "structure": {"cell": {"a": 4.903, "b": 5.766, "c": 6.4, "alpha": 76.32, "beta": 75.04, "gamma": 75.07}, "sites": [["Hf", "1a", 0, 0, 0], ["Pd", "2i", 0.1951, 0.2921, 0.6092], ["Pd", "2i", 0.3949, 0.1003, 0.1991], ["Au", "1c", 0, 0.5, 0], ["Au", "2i", 0.2048, 0.8008, 0.599], ["Au", "2i", 0.3973, 0.6065, 0.1998]], "relaxed_in": "r²SCAN", "before_relaxation": {"source": "a calculated one from the Alexandria database", "space_group": "P-1", "cell": {"a": 4.946, "b": 5.798, "c": 6.473, "alpha": 76.48, "beta": 75.01, "gamma": 75.09}, "sites": [["Hf", "1a", 0, 0, 0], ["Pd", "2i", 0.1953, 0.2922, 0.6087], ["Pd", "2i", 0.3963, 0.0999, 0.1986], ["Au", "1c", 0, 0.5, 0], ["Au", "2i", 0.2041, 0.8015, 0.5996], ["Au", "2i", 0.3971, 0.6065, 0.1999]]}}, "values": {"formation_energy_eV_per_atom": -0.373, "energy_above_hull_meV_per_atom": 37, "cohesive_energy_eV_per_atom": 4.36, "band_gap_eV": 0.0, "states_at_fermi_level_per_eV_per_atom": 0.34, "unenhanced_sommerfeld_coefficient_mJ_per_K2_per_mol_of_atoms": 0.8, "density_g_per_cm3": 15.89, "volume_Å3_per_atom": 16.61, "magnetic_order": "none", "formation_energy_with_spin_orbit_eV_per_atom": -0.383, "band_gap_with_spin_orbit_eV": 0.0, "states_at_fermi_level_with_spin_orbit_per_eV_per_atom": 0.35, "dimensions_of_bonding": 3, "is_polar": false, "nearest_neighbours_Å": {"Hf–Pd": 2.76, "Pd–Au": 2.81, "Au–Au": 2.84}, "neighbours": {"Hf": "6 Pd (2 at 2.76, 2 at 2.81 and 2 at 2.88 Å) and 6 Au (2 at 2.87, 2 at 2.88 and 2 at 2.90 Å) [cuboctahedron]", "Pd1": "1 Hf at 2.76 Å, 8 Au at 2.81 to 2.93 Å and 3 Pd (1 at 2.88, 1 at 2.93 and 1 at 2.97 Å) [cuboctahedron]", "Pd2": "2 Hf at 2.81 and 2.88 Å, 7 Au at 2.81 to 2.92 Å and 3 Pd (2 at 2.88 and 1 at 2.93 Å) [cuboctahedron]", "Au1": "6 Au (4 at 2.84 and 2 at 2.87 Å), 4 Pd (2 at 2.86 and 2 at 2.88 Å) and 2 Hf at 2.88 Å [cuboctahedron]", "Au2": "7 Pd at 2.81 to 2.93 Å, 4 Au (1 at 2.84, 1 at 2.87 and 2 at 2.91 Å) and 1 Hf at 2.90 Å [cuboctahedron]", "Au3": "6 Pd at 2.81 to 2.92 Å, 5 Au at 2.84 to 2.93 Å and 1 Hf at 2.87 Å [cuboctahedron]"}, "lowest_mixture_of_other_formulas": [{"formula": "HfPd4Au3", "space_group": "P4/mmm", "share_of_atoms": 0.8, "formation_energy_eV_per_atom": -0.512, "structure_is_by_analogy": true}, {"formula": "Au", "share_of_atoms": 0.2}], "energy_above_that_mixture_meV_per_atom": 37}, "notes_on_the_results": {"notes": ["No lower state came from starting with parallel spins."]}, "run_times": {"relaxation_and_ground_state": ["The learned potential PET-MAD, first guess at the structure, which DFT may not use (10 atoms): 10 s on 4 vCPUs (AMD EPYC).", "Our DFT code, r²SCAN single point (10 atoms, 60 k-points, spin-polarised): 15 s on 4 vCPUs (AMD EPYC).", "Our DFT code, r²SCAN single point, 4 runs (10 atoms): from 10 s (210 k-points, light settings) to 22 s (560 k-points) on 16 vCPUs (AMD EPYC), summing to 63 s.", "Our DFT code, r²SCAN relaxation (10 atoms, 240 k-points, 5 steps): 15 s on 16 vCPUs (AMD EPYC).", "Our DFT code, r²SCAN single point with band energies (10 atoms, 288 k-points, bands at 664 k-points): 60 s on 16 vCPUs (Intel Xeon).", "Our DFT code, r²SCAN single point with density of states (10 atoms, 120 k-points, 960-point k-mesh for the density of states): 23 s on 16 vCPUs (AMD EPYC).", "Our DFT code, r²SCAN+SOC single point with density of states (10 atoms, 120 k-points, 960-point k-mesh for the density of states): 81 s on 16 vCPUs (AMD EPYC).", "Together these used 66 vCPU-minutes."]}}